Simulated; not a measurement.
{"formula": "K2SrNpSe4", "space_group": "P2/m", "property": "Bader charges", "method": {"name": "r²SCAN+rVV10, with Bader's analysis of the density", "program": "our DFT code", "known_error": "In our tests on over 100 crystals, our DFT code's and VASP's mean charges of an element differed by 0.01 e in the median, and by about 0.3 e at most, in perchlorates, where our DFT code's match a calculation with all the electrons."}, "notes": ["A Bader charge is not an oxidation state: in a salt it's usually smaller, and in an alloy it also counts how the atoms share the space.", "Our own script averages the atoms' charges, and gives any maximum of the density on a bond between two like atoms of a non-metal or metalloid to those atoms.", "The values leave out spin–orbit coupling.", "The remaining notes are on the crystal's structure and ground state.", "A partly filled 5f shell has several states in r²SCAN, and a calculation can end in one that is up to 0.1 eV per atom above the lowest, with another gap and another ranking of the magnetic orders.", "The ground state's moments on neptunium are the spins alone, without the orbital moments that spin–orbit coupling brings. The real moments on neptunium, and their order, may be quite different, or they may vanish.", "r²SCAN puts the filled 5f levels of neptunium too high and the empty ones too low, so the real gap may be much wider than r²SCAN's.", "With spin–orbit coupling a gap in r²SCAN+rVV10 is usually too narrow, so it needn't be nearer the real one than the gap without.", "r²SCAN+rVV10 can choose the wrong magnetic order, or give one to a crystal that really has none."], "values": {"mean_charges_e": {"K": 0.8, "Sr": 1.49, "Np": 1.94, "Se": -1.26}, "mean_basin_volumes_Å3": {"K": 21.9, "Sr": 19.2, "Np": 20.9, "Se": 40.5}}, "structure": {"cell": {"a": 7.542, "b": 4.331, "c": 7.915, "beta": 108.1}, "sites": [["K", "1a", 0, 0, 0], ["K", "1e", 0.5, 0.5, 0], ["Sr", "1f", 0, 0.5, 0.5], ["Np", "1g", 0.5, 0, 0.5], ["Se", "2m", 0.2643, 0, 0.7128], ["Se", "2n", 0.282, 0.5, 0.2909]], "relaxed_in": "r²SCAN+rVV10", "starting_structure": "a calculated one from the Alexandria database"}, "ground_state": {"method": "r²SCAN+rVV10", "program": "our DFT code", "energy_above_hull_meV_per_atom": 9, "magnetic_order": "antiferromagnetic"}, "run_times": {"this_property": ["Our DFT code, r²SCAN+rVV10 single point with Bader charges (16 atoms, 72 k-points, spin-polarised): 2.1 min on 16 vCPUs (Intel Xeon)."]}}